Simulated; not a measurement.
{"formula": "AuCrF6", "space_group": "R-3", "property": "band gap", "method": {"name": "HSE06, without phonons or spin–orbit coupling, but for the values that name the coupling", "program": "dft", "known_error": "In our tests on 44 magnetic insulators of 3d metals, HSE06 missed the measured gap, mostly an edge of absorption, by 0.7 eV on average, and was usually too wide."}, "notes": ["The least direct gap is taken within one spin.", "That is with the moments along c, and is only an estimate, since a magnet's band edges may be other states in the two methods.", "Coordinates of k are in the reciprocal axes of the conventional cell.", "The remaining notes are on the crystal's structure and ground state.", "r²SCAN+U can choose the wrong magnetic order, or give one to a crystal that really has none."], "values": {"band_gap_eV": 2.32, "gap_type": "indirect", "valence_top_at": "zone-boundary point k = (0.5, 0, 0.5)", "conduction_bottom_at": "zone-boundary point k = (0, 0.5, 1)", "least_direct_gap_eV": 2.36, "least_direct_gap_at": "zone-boundary point k = (0.5, 0, 0.5)", "band_gap_with_spin_orbit_eV": 2.35, "sizes_of_the_largest_moments_within_atomic_spheres_μB": {"Cr": 2.33, "Au": 1.06, "F": 0.11}}, "structure": {"cell": {"a": 4.986, "c": 13.943}, "sites": [["Cr", "3a", 0, 0, 0], ["Au", "3b", 0, 0, 0.5], ["F", "18f", 0.0271, 0.3546, 0.745]], "relaxed_in": "r²SCAN+U (U = 1 eV on Cr)", "starting_structure": "a guess, made by putting other elements into a structure that a learned potential had relaxed, and scaling its cell"}, "ground_state": {"method": "r²SCAN+U", "program": "dft", "energy_above_hull_meV_per_atom": 80, "band_gap_eV": 1.13, "band_gap_with_spin_orbit_eV": 1.16, "magnetic_order": "ferrimagnetic"}, "notes_on_the_results": {"notes": ["Both edges belong to the majority spin.", "The gap with spin–orbit coupling is HSE06's, plus the 0.03 eV that the coupling adds to the gap in r²SCAN+U on this structure."]}, "run_times": {"this_property": ["HSE06 single point with band energies (8 atoms, 81 k-points, bands at 5 k-points, spin-polarised): 21 s on 16 vCPUs (AMD EPYC)."]}}